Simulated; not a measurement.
{"material": "amorphous SiO₂/largely crystalline HfO₂ with an oxide layer of 75% La and 25% Rb", "family": "dipole layers between amorphous silica and largely crystalline hafnia", "design": {"dopant": "Rb", "codopant": "La", "share": 75}, "added_cations_1e14_per_cm2": {"La": 5.44, "Rb": 1.81}, "method": "Learned potentials made this structure. NEP89 quenched the two films, and PET-MAD relaxed them, and then, with every mass set to 25 u, melted the middle of the stack at 5000 K, held it at 3200 K for 4.5 ps, cooled it to 1400 K in 9 ps and then to 100 K, and relaxed it. r²SCAN at 500 eV (PAW, Γ point, dipole correction) then relaxed it for up to 12 steps, towards 0.12 eV/Å. Atoms tagged 0 stayed where the potentials put them, and those tagged 2 moved as one body. The undoped stacks' and crystalline oxides' values were calculated beforehand in the DFT code, with the same PAW files. A threshold shift is the vacuum step of a blank, which is the same stack with a layer of HfO₂, less this stack's.", "check_against_measurements": "This method missed its check: for six elements, differences between mean shifts were 0.32 V off, where 0.25 was allowed and predicting no change gives 0.44. That supports a large change's direction, and not its size. The other quantities are unchecked. No measured shift was compared for Rb.", "limits": "There is no silicon channel, gate metal or fixed charge, and the layer was put at the interface by hand. The potentials have no explicit long-range electrostatics. PET-MAD's energies favour large dipoles more than r²SCAN's do, so it probably exaggerates differences between layers. The slab's free faces can set its gap. The melt's height is fixed by an assumed volume for each oxide, which the added thickness mostly repeats.", "note": "This is one small glass. Its step scatters from glass to glass by 0.6 to 1.2 V, depending on the layer, so only the mean of many is a prediction. A state's shares are as the DFT code divides it among the atoms, and another division would give other shares.", "zero_of_the_shifts": "The blank only adds HfO₂ to HfO₂, which should shift nothing, yet its vacuum step lies 0.26 ± 0.05 V from that of the stack with no layer, for an unknown cause. So the zero of these shifts is unsure by about that much, and those from the blank were mostly more negative than the measured ones.", "threshold_shift_of_all_cells_V": {"mean": -1.153, "standard_error": 0.085, "cells": 126, "mean_from_the_stack_with_no_layer": -0.885}, "r2SCAN": {"vacuum_step_hafnia_less_silica_eV": 1.713, "slab_gap_eV": 2.682, "highest_filled_state_shares": {"Si": 0.0, "O": 0.96, "Hf": 0.04, "Rb": 0.0, "La": 0.0}, "lowest_empty_state_shares": {"Si": 0.22, "O": 0.7, "Hf": 0.0, "Rb": 0.08, "La": 0.0}, "threshold_shift_V": -3.645, "largest_force_left_eV_per_angstrom": 0.602, "dopants": {"La": {"effective_coordination_number": 4.95, "oxygen_bond_angstrom": 2.405, "share_of_its_oxygens_on_Si": 0.33, "share_of_its_oxygens_on_Hf": 0.85}, "Rb": {"effective_coordination_number": 7.01, "oxygen_bond_angstrom": 2.996, "share_of_its_oxygens_on_Si": 0.93, "share_of_its_oxygens_on_Hf": 0.14}}, "Si_O_Si_bridges": 40, "oxygens_on_one_Si": 16, "O_O_bonds": 0}, "structure_from_the_learned_potentials": {"cell_angstrom": [10.5, 10.5, 29.0], "elements": "Si O O O O Si Si O O O Si O Si O O Si Si O Si Si O O O O O O O Si O O Si O O O O O O O Si O Si Si O O Si O Si O O O O Si O O O O Si O O O Si O O Si O O Si O O Si Si Si O Hf Hf O O O O O O O O Hf O Hf O O O O O Hf O Hf O Hf O O O O O Hf Hf O O Hf Hf O O O O O Hf Hf O O O O Hf Hf O O O O Hf Hf O O O O Hf Hf O O Hf Hf O Hf Hf O O O Hf O O O O O Rb O La O La O La O O La La O La Rb", "tags": "000001011011011100101010101100101100001101100101011011011110000110100100221222121111112221212121122121112212111222111122122112111222222112212211111111111111111111", "positions_angstrom": [[2.89, 8.423, 5.586], [7.888, 6.806, 5.934], [8.286, 2.009, 6.912], [9.665, 8.575, 5.438], [4.387, 8.602, 5.01], [8.844, 3.457, 11.426], [6.776, 9.222, 8.467], [4.353, 3.641, 9.344], [2.014, 0.735, 12.509], [8.072, 8.752, 7.604], [9.122, 8.769, 11.222], [0.355, 5.733, 9.928], [1.938, 3.24, 6.653], [5.159, 10.186, 11.311], [8.833, 1.917, 16.57], [9.281, 5.924, 9.705], [1.843, 8.073, 8.127], [3.144, 2.26, 6.173], [10.431, 7.364, 17.821], [1.388, 6.0, 6.128], [6.049, 1.998, 10.426], [4.971, 0.527, 5.421], [10.009, 8.587, 12.553], [1.742, 9.541, 5.229], [8.47, 4.761, 10.45], [8.966, 5.626, 8.122], [5.501, 7.772, 12.396], [9.488, 3.395, 16.469], [0.643, 9.047, 7.586], [0.4, 2.81, 6.349], [9.1, 0.768, 9.555], [2.182, 4.626, 5.89], [6.136, 8.367, 9.692], [10.274, 3.773, 12.125], [7.006, 9.18, 5.176], [5.868, 2.868, 5.865], [1.496, 6.551, 7.659], [10.315, 5.756, 5.83], [1.686, 6.397, 10.529], [8.966, 7.432, 10.251], [8.16, 8.385, 6.009], [5.596, 1.2, 11.824], [7.666, 3.545, 12.513], [10.125, 0.452, 5.958], [8.85, 5.644, 6.499], [8.883, 2.08, 10.488], [0.329, 9.528, 6.048], [2.005, 7.884, 9.74], [4.987, 1.571, 7.924], [7.599, 0.122, 9.051], [2.366, 3.324, 13.418], [9.874, 1.693, 6.93], [9.764, 10.005, 10.35], [4.305, 2.06, 12.308], [2.157, 7.042, 5.15], [0.98, 8.431, 15.042], [6.074, 8.833, 11.353], [2.836, 5.369, 9.985], [6.627, 1.04, 13.004], [5.635, 9.435, 7.34], [4.702, 1.822, 6.332], [6.578, 3.609, 8.226], [3.113, 8.473, 7.203], [2.661, 2.173, 12.309], [8.263, 4.495, 16.659], [1.97, 3.516, 8.238], [2.759, 3.774, 9.623], [10.328, 1.296, 8.415], [8.047, 4.34, 6.035], [5.551, 2.605, 9.048], [7.188, 3.207, 6.757], [5.518, 9.542, 5.727], [3.465, 2.072, 22.162], [10.464, 0.602, 23.555], [0.771, 4.695, 13.632], [6.96, 2.071, 22.166], [5.209, 4.559, 23.932], [5.215, 7.0, 23.982], [5.18, 8.622, 20.254], [5.216, 9.808, 23.928], [10.13, 3.652, 14.992], [5.336, 1.849, 16.24], [8.759, 8.532, 20.357], [3.402, 9.662, 19.81], [2.121, 5.45, 15.033], [0.087, 2.915, 19.48], [10.461, 4.599, 21.975], [10.459, 7.323, 22.169], [10.47, 9.85, 21.97], [9.178, 9.935, 15.18], [1.717, 9.806, 23.926], [5.432, 7.584, 14.61], [3.462, 4.6, 21.976], [3.584, 4.233, 19.706], [10.462, 2.074, 22.168], [7.969, 6.172, 17.894], [5.519, 9.421, 15.626], [3.463, 7.32, 22.172], [8.71, 4.559, 23.93], [3.479, 8.008, 14.242], [6.967, 7.319, 22.163], [9.455, 8.048, 14.587], [7.05, 9.453, 19.716], [0.094, 3.577, 17.631], [1.717, 1.747, 23.978], [3.465, 0.601, 23.553], [4.969, 7.096, 18.393], [8.708, 7.003, 23.99], [4.411, 6.756, 16.43], [0.436, 1.05, 18.956], [8.777, 3.195, 20.167], [3.469, 9.845, 21.971], [6.963, 5.853, 23.559], [8.711, 3.189, 22.457], [5.168, 3.189, 20.281], [1.605, 8.984, 20.273], [6.956, 7.904, 18.281], [3.803, 8.804, 17.988], [6.962, 0.604, 23.557], [8.712, 8.439, 22.454], [3.517, 0.79, 18.816], [1.71, 4.555, 23.93], [8.716, 9.812, 23.922], [3.758, 6.174, 19.566], [4.348, 0.203, 17.009], [1.712, 8.436, 22.454], [1.422, 6.925, 17.522], [9.651, 6.397, 18.89], [7.497, 7.464, 14.524], [5.21, 1.752, 23.985], [5.212, 3.191, 22.457], [5.216, 8.437, 22.456], [1.706, 6.998, 23.984], [6.963, 9.849, 21.974], [10.458, 5.851, 23.56], [2.457, 7.182, 15.843], [3.49, 3.909, 17.773], [1.713, 3.189, 22.455], [3.46, 5.851, 23.562], [5.58, 5.478, 14.497], [8.71, 1.752, 23.984], [6.964, 4.597, 21.975], [10.198, 9.906, 19.914], [6.223, 5.399, 18.351], [8.41, 0.47, 19.691], [9.354, 7.169, 16.544], [1.729, 6.526, 12.104], [2.295, 2.822, 10.806], [5.021, 6.116, 7.914], [1.808, 3.406, 20.3], [6.895, 2.373, 19.013], [9.873, 6.13, 13.858], [4.041, 3.9, 15.726], [10.379, 8.983, 18.085], [1.972, 9.002, 12.866], [6.144, 0.2, 18.407], [2.621, 0.41, 16.066], [7.838, 5.017, 14.249], [0.459, 0.283, 16.527], [7.624, 9.164, 11.68], [7.151, 0.594, 15.155], [5.031, 4.95, 11.885]]}, "structure_after_r2SCAN": {"cell_angstrom": [10.5, 10.5, 29.0], "elements": "Si O O O O Si Si O O O Si O Si O O Si Si O Si Si O O O O O O O Si O O Si O O O O O O O Si O Si Si O O Si O Si O O O O Si O O O O Si O O O Si O O Si O O Si O O Si Si Si O Hf Hf O O O O O O O O Hf O Hf O O O O O Hf O Hf O Hf O O O O O Hf Hf O O Hf Hf O O O O O Hf Hf O O O O Hf Hf O O O O Hf Hf O O O O Hf Hf O O Hf Hf O Hf Hf O O O Hf O O O O O Rb O La O La O La O O La La O La Rb", "tags": "000001011011011100101010101100101100001101100101011011011110000110100100221222121111112221212121122121112212111222111122122112111222222112212211111111111111111111", "positions_angstrom": [[2.89, 8.423, 5.586], [7.888, 6.806, 5.934], [8.286, 2.009, 6.912], [9.665, 8.575, 5.438], [4.387, 8.602, 5.01], [8.898, 3.431, 11.367], [6.776, 9.222, 8.467], [4.358, 3.732, 9.197], [1.843, 0.798, 12.159], [8.072, 8.752, 7.604], [9.11, 8.763, 11.168], [0.375, 5.751, 9.892], [1.938, 3.24, 6.653], [5.154, 10.197, 11.161], [8.826, 1.814, 16.114], [9.3, 5.923, 9.702], [1.843, 8.073, 8.127], [3.144, 2.26, 6.173], [10.171, 7.08, 17.531], [1.388, 6.0, 6.128], [5.972, 2.069, 10.415], [4.971, 0.527, 5.421], [10.035, 8.604, 12.457], [1.742, 9.541, 5.229], [8.471, 4.772, 10.436], [8.966, 5.626, 8.122], [5.383, 7.756, 12.236], [9.337, 3.337, 16.197], [0.643, 9.047, 7.586], [0.4, 2.81, 6.349], [9.076, 0.761, 9.524], [2.182, 4.626, 5.89], [6.128, 8.32, 9.636], [10.367, 3.707, 11.951], [7.006, 9.18, 5.176], [5.868, 2.868, 5.865], [1.496, 6.551, 7.659], [10.315, 5.756, 5.83], [1.694, 6.423, 10.527], [8.945, 7.431, 10.192], [8.16, 8.385, 6.009], [5.533, 1.188, 11.763], [7.729, 3.462, 12.452], [10.125, 0.452, 5.958], [8.85, 5.644, 6.499], [8.833, 2.086, 10.395], [0.329, 9.528, 6.048], [1.986, 7.909, 9.734], [4.987, 1.571, 7.924], [7.556, 0.136, 9.016], [2.292, 3.272, 13.378], [9.874, 1.693, 6.93], [9.725, 9.983, 10.267], [4.232, 1.98, 12.31], [2.157, 7.042, 5.15], [0.854, 8.287, 15.047], [6.041, 8.829, 11.273], [2.878, 5.471, 9.902], [6.613, 1.004, 12.878], [5.635, 9.435, 7.34], [4.702, 1.822, 6.332], [6.578, 3.609, 8.226], [3.113, 8.473, 7.203], [2.598, 2.195, 12.214], [7.983, 4.285, 16.43], [1.97, 3.516, 8.238], [2.789, 3.88, 9.573], [10.328, 1.296, 8.415], [8.047, 4.34, 6.035], [5.519, 2.636, 9.021], [7.188, 3.207, 6.757], [5.518, 9.542, 5.727], [2.994, 1.755, 21.695], [9.993, 0.285, 23.088], [0.77, 4.799, 13.464], [6.489, 1.754, 21.7], [4.738, 4.242, 23.465], [4.744, 6.683, 23.516], [4.692, 8.211, 19.789], [4.745, 9.492, 23.461], [10.027, 3.814, 14.813], [5.24, 1.61, 16.094], [8.274, 8.301, 19.916], [2.947, 9.376, 19.263], [2.074, 5.442, 14.856], [-0.416, 2.71, 19.226], [9.99, 4.282, 21.508], [9.988, 7.006, 21.703], [9.999, 9.534, 21.504], [9.169, 9.848, 14.962], [1.246, 9.489, 23.459], [5.318, 7.437, 14.417], [2.991, 4.283, 21.509], [3.101, 3.904, 19.256], [9.991, 1.757, 21.702], [7.681, 5.971, 17.685], [5.404, 9.304, 15.448], [2.992, 7.004, 21.705], [8.239, 4.242, 23.463], [3.387, 7.924, 14.168], [6.496, 7.002, 21.696], [9.377, 7.956, 14.428], [6.546, 9.225, 19.328], [-0.172, 3.49, 17.452], [1.246, 1.43, 23.511], [2.994, 0.284, 23.086], [4.682, 6.746, 18.167], [8.238, 6.686, 23.523], [4.389, 6.429, 16.146], [-0.091, 0.86, 18.678], [8.218, 2.91, 19.76], [2.998, 9.528, 21.504], [6.492, 5.536, 23.092], [8.24, 2.872, 21.99], [4.66, 2.855, 19.856], [1.189, 8.705, 19.807], [6.603, 7.692, 17.872], [3.335, 8.345, 17.48], [6.491, 0.287, 23.09], [8.241, 8.122, 21.988], [2.548, 0.276, 17.964], [1.239, 4.238, 23.464], [8.246, 9.495, 23.456], [3.323, 5.822, 19.123], [4.084, 0.002, 16.523], [1.241, 8.12, 21.987], [1.123, 6.535, 17.268], [9.357, 6.207, 18.655], [7.387, 7.495, 14.286], [4.739, 1.435, 23.518], [4.741, 2.874, 21.99], [4.745, 8.12, 21.989], [1.235, 6.681, 23.517], [6.492, 9.532, 21.507], [9.987, 5.534, 23.093], [2.4, 7.151, 15.854], [3.307, 3.53, 17.344], [1.242, 2.872, 21.988], [2.989, 5.534, 23.095], [5.519, 5.4, 14.1], [8.24, 1.435, 23.517], [6.493, 4.28, 21.508], [9.726, 9.633, 19.458], [5.991, 5.122, 18.216], [7.865, 0.143, 18.941], [9.103, 6.854, 16.25], [1.715, 6.424, 12.097], [2.368, 2.947, 10.756], [5.059, 6.19, 7.908], [1.39, 3.064, 19.88], [6.332, 2.226, 18.555], [9.765, 6.138, 13.5], [3.907, 3.873, 15.309], [10.104, 8.718, 17.693], [1.95, 9.217, 13.068], [5.154, -0.034, 18.407], [2.523, 0.139, 15.218], [7.81, 5.028, 14.098], [0.472, 0.183, 16.37], [7.595, 9.121, 11.62], [7.152, 0.433, 14.977], [5.449, 5.046, 11.477]]}, "run_times": ["melt and quench of 2 cells with the learned potential PET-MAD, 64 runs (162 atoms): 1,971 to 5,144 s each on 4 vCPUs (AMD EPYC, Intel Xeon).", "r²SCAN relaxation, 126 runs (162 atoms): 99 to 1,410 s each on 16 vCPUs (AMD EPYC, Intel Xeon).", "HSE06 single point, 4 runs (162 atoms): 381 to 1,614 s each on 16 vCPUs (AMD EPYC, Intel Xeon)."]}